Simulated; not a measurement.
{"series": "Responses to fields and strains: Fluorite oxides with 4 Ti on cation sites, in a cell of 32 formula units, as a (111) film at +2% strain", "what_changes": "the host", "about": "These values are gathered from the members' own records, and the series may have further members that aren't given here. A pair of members is compared in the methods that have both. The methods disagree on it if two put it in opposite orders, each by more than any stated margin, and it's otherwise too close to tell if one is within that margin. Signs are counted likewise. A percentage is null where the mean size is within the margin. Agreement between methods doesn't show that they're right.", "quantities": [{"quantity": "the polar phase's static permittivity normal to the film", "methods_and_checks": ["DFT, for one domain at 0 K, from structures that the learned potential PET-MAD proposed. Each functional has its own relaxations. Against measurements, the static permittivity of stress-free cells in r²SCAN+rVV10 had errors of −31 to +145% (8 values) in HfO2 and its alloys and −11 to +27% (6 values) in ZrO2 and its alloys."], "members": [{"member": "Hf0.5Zr0.5O2", "r²SCAN+rVV10": 36.8, "r²SCAN": 38.0, "PBEsol": 38.9, "LDA": 27.8}, {"member": "HfO2", "r²SCAN+rVV10": 31.0, "r²SCAN": 36.3, "PBEsol": 33.8, "LDA": 26.0}, {"member": "ZrO2", "note": "In r²SCAN+rVV10 and r²SCAN the polar cell lies 25 to 31% of the way from the pure phase to the tetragonal phase, so its piezoelectric constants can be far from an undistorted one's.", "r²SCAN+rVV10": 37.7, "r²SCAN": 40.5, "PBEsol": 40.3, "LDA": 33.7}], "agreement": {"margin": 0.3, "all methods": {"on_each_member's_sign": {"agree": 3, "disagree": 0}, "on_each_pair's_order": {"agree": 3, "disagree": 0}}, "r²SCAN against r²SCAN+rVV10": {"on_each_member's_sign": {"agree": 3, "disagree": 0}, "on_each_pair's_order": {"agree": 3, "disagree": 0}, "mean_difference": 3.1, "mean_absolute_difference_as_percent_of_the_mean_size": 8.8, "mean_absolute_difference_in_changes_between_members_as_percent_of_their_mean_size": 61.2}, "PBEsol against r²SCAN+rVV10": {"on_each_member's_sign": {"agree": 3, "disagree": 0}, "on_each_pair's_order": {"agree": 3, "disagree": 0}, "mean_difference": 2.5, "mean_absolute_difference_as_percent_of_the_mean_size": 7.1, "mean_absolute_difference_in_changes_between_members_as_percent_of_their_mean_size": 10.4}, "LDA against r²SCAN+rVV10": {"on_each_member's_sign": {"agree": 3, "disagree": 0}, "on_each_pair's_order": {"agree": 3, "disagree": 0}, "mean_difference": -6.0, "mean_absolute_difference_as_percent_of_the_mean_size": 17.1, "mean_absolute_difference_in_changes_between_members_as_percent_of_their_mean_size": 74.6}}}, {"quantity": "the polar phase's e33, in C/m²", "methods_and_checks": ["DFT, for one domain at 0 K, from structures that the learned potential PET-MAD proposed. Each functional has its own relaxations. Signs are for an axis along the polarisation, as counted from the fluorite structure. This quantity wasn't checked against measurements in HfO2 or ZrO2."], "members": [{"member": "Hf0.5Zr0.5O2", "r²SCAN+rVV10": -3.68, "r²SCAN": -3.56, "PBEsol": -3.7, "LDA": -2.42}, {"member": "HfO2", "r²SCAN+rVV10": -3.5, "r²SCAN": -4.04, "PBEsol": -3.66, "LDA": -2.71}, {"member": "ZrO2", "note": "In r²SCAN+rVV10 and r²SCAN the polar cell lies 25 to 31% of the way from the pure phase to the tetragonal phase, so its piezoelectric constants can be far from an undistorted one's.", "r²SCAN+rVV10": -2.94, "r²SCAN": -2.8, "PBEsol": -3.12, "LDA": -3.1}], "agreement": {"margin": 0.015, "all methods": {"on_each_member's_sign": {"agree": 3, "disagree": 0}, "on_each_pair's_order": {"agree": 0, "disagree": 3}}, "r²SCAN against r²SCAN+rVV10": {"on_each_member's_sign": {"agree": 3, "disagree": 0}, "on_each_pair's_order": {"agree": 2, "disagree": 1}, "mean_difference": -0.0933, "mean_absolute_difference_as_percent_of_the_mean_size": 7.9, "mean_absolute_difference_in_changes_between_members_as_percent_of_their_mean_size": 91.9}, "PBEsol against r²SCAN+rVV10": {"on_each_member's_sign": {"agree": 3, "disagree": 0}, "on_each_pair's_order": {"agree": 3, "disagree": 0}, "mean_difference": -0.12, "mean_absolute_difference_as_percent_of_the_mean_size": 3.6, "mean_absolute_difference_in_changes_between_members_as_percent_of_their_mean_size": 21.6}, "LDA against r²SCAN+rVV10": {"on_each_member's_sign": {"agree": 3, "disagree": 0}, "on_each_pair's_order": {"agree": 0, "disagree": 3}, "mean_difference": 0.63, "mean_absolute_difference_as_percent_of_the_mean_size": 21.8, "mean_absolute_difference_in_changes_between_members_as_percent_of_their_mean_size": 191.9}}}, {"quantity": "the polar phase's d33 with its plane clamped, in pm/V", "methods_and_checks": ["DFT, for one domain at 0 K, from structures that the learned potential PET-MAD proposed. Each functional has its own relaxations. Signs are for an axis along the polarisation, as counted from the fluorite structure. This quantity wasn't checked against measurements in HfO2 or ZrO2."], "members": [{"member": "Hf0.5Zr0.5O2", "r²SCAN+rVV10": -4.52, "r²SCAN": -4.56, "PBEsol": -4.49, "LDA": -1.77}, {"member": "HfO2", "r²SCAN+rVV10": -4.3, "r²SCAN": -6.58, "PBEsol": -4.28, "LDA": -1.8}, {"member": "ZrO2", "note": "In r²SCAN+rVV10 and r²SCAN the polar cell lies 25 to 31% of the way from the pure phase to the tetragonal phase, so its piezoelectric constants can be far from an undistorted one's.", "r²SCAN+rVV10": -2.25, "r²SCAN": -2.07, "PBEsol": -1.92, "LDA": -1.72}], "agreement": {"margin": 0.05, "all methods": {"on_each_member's_sign": {"agree": 3, "disagree": 0}, "on_each_pair's_order": {"agree": 1, "disagree": 1, "too_close_to_tell": 1}}, "r²SCAN against r²SCAN+rVV10": {"on_each_member's_sign": {"agree": 3, "disagree": 0}, "on_each_pair's_order": {"agree": 2, "disagree": 1}, "mean_difference": -0.713, "mean_absolute_difference_as_percent_of_the_mean_size": 22.6, "mean_absolute_difference_in_changes_between_members_as_percent_of_their_mean_size": 108.4}, "PBEsol against r²SCAN+rVV10": {"on_each_member's_sign": {"agree": 3, "disagree": 0}, "on_each_pair's_order": {"agree": 3, "disagree": 0}, "mean_difference": 0.127, "mean_absolute_difference_as_percent_of_the_mean_size": 3.4, "mean_absolute_difference_in_changes_between_members_as_percent_of_their_mean_size": 13.7}, "LDA against r²SCAN+rVV10": {"on_each_member's_sign": {"agree": 3, "disagree": 0}, "on_each_pair's_order": {"agree": 1, "disagree": 0, "too_close_to_tell": 2}, "mean_difference": 1.93, "mean_absolute_difference_as_percent_of_the_mean_size": 52.2, "mean_absolute_difference_in_changes_between_members_as_percent_of_their_mean_size": 97.8}}}, {"quantity": "the tetragonal phase's static permittivity normal to the film, with its fourfold axis at about 55° to the film's normal", "methods_and_checks": ["DFT, for one domain at 0 K, from structures that the learned potential PET-MAD proposed. Each functional has its own relaxations. Against measurements, the static permittivity of stress-free cells in r²SCAN+rVV10 had errors of −31 to +145% (8 values) in HfO2 and its alloys and −11 to +27% (6 values) in ZrO2 and its alloys."], "members": [{"member": "Hf0.5Zr0.5O2", "note": "In every method the tetragonal cell has distorted with the cell's own period, and only 21 to 32% of the Hf and Zr that could have eight bonds keep them. That can halve its permittivity. The tetragonal phase's ions don't respond linearly to fields of ±1 MV/cm in r²SCAN+rVV10, so its linear values may hold only for much smaller ones.", "r²SCAN+rVV10": 37.3, "r²SCAN": 33.4, "PBEsol": 36.4, "LDA": 33.2}, {"member": "ZrO2", "note": "In every method the tetragonal cell has distorted with the cell's own period, and only 21 to 57% of the Hf and Zr that could have eight bonds keep them. That can halve its permittivity.", "r²SCAN+rVV10": 34.2, "r²SCAN": 34.2, "PBEsol": 35.6, "LDA": 38.3}], "agreement": {"margin": 0.3, "all methods": {"on_each_member's_sign": {"agree": 2, "disagree": 0}, "on_each_pair's_order": {"agree": 0, "disagree": 1}}, "r²SCAN against r²SCAN+rVV10": {"on_each_member's_sign": {"agree": 2, "disagree": 0}, "on_each_pair's_order": {"agree": 0, "disagree": 1}, "mean_difference": -1.95, "mean_absolute_difference_as_percent_of_the_mean_size": 5.5, "mean_absolute_difference_in_changes_between_members_as_percent_of_their_mean_size": 125.8}, "PBEsol against r²SCAN+rVV10": {"on_each_member's_sign": {"agree": 2, "disagree": 0}, "on_each_pair's_order": {"agree": 1, "disagree": 0}, "mean_difference": 0.25, "mean_absolute_difference_as_percent_of_the_mean_size": 3.2, "mean_absolute_difference_in_changes_between_members_as_percent_of_their_mean_size": 74.2}, "LDA against r²SCAN+rVV10": {"on_each_member's_sign": {"agree": 2, "disagree": 0}, "on_each_pair's_order": {"agree": 0, "disagree": 1}, "mean_difference": 0.0, "mean_absolute_difference_as_percent_of_the_mean_size": 11.5, "mean_absolute_difference_in_changes_between_members_as_percent_of_their_mean_size": 264.5}}}, {"quantity": "the monoclinic phase's static permittivity normal to the film, with its long axis (when stress-free) at about 55° to the film's normal, its twofold axis at about 55° to the film's normal and the normal within its obtuse angle", "methods_and_checks": ["DFT, for one domain at 0 K, from structures that the learned potential PET-MAD proposed. Each functional has its own relaxations. Against measurements, the static permittivity of stress-free cells in r²SCAN+rVV10 had errors of −31 to +145% (8 values) in HfO2 and its alloys and −11 to +27% (6 values) in ZrO2 and its alloys."], "members": [{"member": "Hf0.5Zr0.5O2", "r²SCAN+rVV10": 24.5, "r²SCAN": 25.0, "PBEsol": 25.1, "LDA": 23.4}, {"member": "HfO2", "r²SCAN+rVV10": 23.0, "r²SCAN": 23.5, "PBEsol": 23.7, "LDA": 22.2}, {"member": "ZrO2", "r²SCAN+rVV10": 26.4, "r²SCAN": 26.9, "PBEsol": 26.8, "LDA": 24.7}], "agreement": {"margin": 0.2, "all methods": {"on_each_member's_sign": {"agree": 3, "disagree": 0}, "on_each_pair's_order": {"agree": 3, "disagree": 0}}, "r²SCAN against r²SCAN+rVV10": {"on_each_member's_sign": {"agree": 3, "disagree": 0}, "on_each_pair's_order": {"agree": 3, "disagree": 0}, "mean_difference": 0.5, "mean_absolute_difference_as_percent_of_the_mean_size": 2.0, "mean_absolute_difference_in_changes_between_members_as_percent_of_their_mean_size": 0.0}, "PBEsol against r²SCAN+rVV10": {"on_each_member's_sign": {"agree": 3, "disagree": 0}, "on_each_pair's_order": {"agree": 3, "disagree": 0}, "mean_difference": 0.567, "mean_absolute_difference_as_percent_of_the_mean_size": 2.3, "mean_absolute_difference_in_changes_between_members_as_percent_of_their_mean_size": 8.8}, "LDA against r²SCAN+rVV10": {"on_each_member's_sign": {"agree": 3, "disagree": 0}, "on_each_pair's_order": {"agree": 3, "disagree": 0}, "mean_difference": -1.2, "mean_absolute_difference_as_percent_of_the_mean_size": 4.9, "mean_absolute_difference_in_changes_between_members_as_percent_of_their_mean_size": 26.5}}}]}